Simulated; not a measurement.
{"formula": "C8H8OS2", "space_group": "P-1", "property": "orbital make-up of the electronic states", "method": {"name": "r²SCAN+rVV10, with Löwdin's projections of the states", "program": "our DFT code", "known_error": "In our tests on 61 crystals, our DFT code and VASP agreed within 0.05 eV on a centre and 1 point on a share nine times in ten, but another choice of orbitals often changes a share by 10 to 60% of itself, and typically moves a centre by 0.1 eV, or by 0.3 for an early metal's d and 0.7 for a metal's p."}, "notes": ["Our DFT code projects the states on free atoms' orbitals, made orthogonal by Löwdin's method, and our own script averages over energy, so counts and shares are approximate.", "A shell's centre is the mean energy of the middle 80% of its filled states, over all its element's atoms, and its marks are the means around their 10% and 90% points. Its count includes its share of the bonds, so a formally empty shell has one too.", "Energies are from the valence-band top, and states are counted down to −12 eV. A shell may have gaps between its marks, so its centre is a mean and needn't be a level. Weight in a distant band can pull a mark far out, and the centre too.", "The shares of the highest filled and the lowest empty state are means over any states that are degenerate with them. Those within 0.3 eV can differ, since a flatter band nearby can outweigh that state.", "The rest of the states lies in shells that aren't named, such as most elements' outer s, or in no orbital, as between the atoms.", "The remaining notes are on the crystal's structure and ground state.", "In a crystal of molecules, the gap in r²SCAN+rVV10 was typically 35 to 45% narrower than by G₀W₀ in our tests."], "caution": "Some of these results are doubtful; see the notes after them.", "structure": {"cell": {"a": 6.689, "b": 8.034, "c": 8.1, "alpha": 82.22, "beta": 85.82, "gamma": 62.79}, "sites": [["C", "2i", 0.0884, 0.3084, 0.3682], ["C", "2i", 0.1311, 0.1998, 0.085], ["C", "2i", 0.1637, 0.3311, 0.188], ["C", "2i", 0.1925, 0.1055, 0.4415], ["C", "2i", 0.2171, 0.0458, 0.6125], ["C", "2i", 0.2524, 0.9986, 0.1617], ["C", "2i", 0.2729, 0.9631, 0.3383], ["C", "2i", 0.3426, 0.846, 0.0754], ["H", "2i", 0.0488, 0.7601, 0.9199], ["H", "2i", 0.0696, 0.4771, 0.1335], ["H", "2i", 0.0954, 0.6318, 0.6256], ["H", "2i", 0.1362, 0.3875, 0.4431], ["H", "2i", 0.1554, 0.1523, 0.7009], ["H", "2i", 0.1906, 0.2124, 0.9569], ["H", "2i", 0.3409, 0.299, 0.1864], ["H", "2i", 0.3383, 0.8534, 0.9405], ["O", "2i", 0.3069, 0.8734, 0.6677], ["S", "2i", 0.4049, 0.7287, 0.4229], ["S", "2i", 0.4693, 0.6272, 0.1849]], "relaxed_in": "r²SCAN+rVV10", "starting_structure": "a measured one from the Crystallography Open Database"}, "values": {"filled_shells": {"C 2p": {"electrons_per_atom": 2.8, "centre_eV": -5.33, "lower_mark_eV": -9.4, "upper_mark_eV": -2.1}, "H 1s": {"electrons_per_atom": 0.7, "centre_eV": -5.71, "lower_mark_eV": -10.1, "upper_mark_eV": -2.6}, "O 2p": {"electrons_per_atom": 4.6, "centre_eV": -4.12, "lower_mark_eV": -7.3, "upper_mark_eV": -1.1}, "S 3p": {"electrons_per_atom": 3.8, "centre_eV": -3.9, "lower_mark_eV": -7.5, "upper_mark_eV": -1.1}}, "shares_within_0.3_eV_of_the_valence_band_top_percent": {"C 2p": 50, "S 3p": 31, "O 2p": 13, "H 1s": 4, "the rest": 1}, "shares_within_0.3_eV_of_the_conduction_band_bottom_percent": {"C 2p": 60, "S 3p": 23, "O 2p": 12, "H 1s": 1, "the rest": 4}, "shares_of_the_highest_filled_state_percent": {"C 2p": 46, "S 3p": 36, "O 2p": 13, "H 1s": 3, "the rest": 1}, "shares_of_the_lowest_empty_state_percent": {"C 2p": 58, "S 3p": 25, "O 2p": 12, "H 1s": 1, "the rest": 4}}, "ground_state": {"method": "r²SCAN+rVV10", "program": "our DFT code", "energy_above_hull_meV_per_atom": 167, "magnetic_order": "none"}, "notes_on_the_results": {"notes": ["What a shell has below the lowest energy that is counted, as in the 2s bands of N, O and F, is left out, so its count can be short. That limit may run through a band here, so the marks and centres of H 1s may depend on it."]}, "run_times": {"this_property": ["Our DFT code, r²SCAN+rVV10 single point with density of states (38 atoms, 48 k-points, 504-point k-mesh for the density of states): 75 s on 16 vCPUs (AMD EPYC)."]}}